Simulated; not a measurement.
{"fragment": "MoO2F2", "formula": "MoO2F2", "covered_by": "CO*, 12 in the cell, or 10.7 a nm²", "face": "Mo(110)", "about": "Part of a network of reactions for the thermal atomic layer deposition of Mo on itself. The slab was cut from the crystal at rev-vdW-DF2's lattice (a = 3.149 Å), and is 6.7 Å thick, with its lowest 50% of atoms held. In rev-vdW-DF2's tests of this slab with Cl, CO and an adatom, a finer k-mesh than the energies' moved an energy of adsorption by up to 0.03 eV (1.5%), a wider cell (where the site was the same) by 0.02 eV (0.8%), and more held layers by 0.02 eV (0.9%), where the percentages are of those energies' mean size. ", "method": "Plane-wave PAW DFT in our DFT code. rev-vdW-DF2 made the structures and vibrations, from starts that learned potentials proposed, and r²SCAN+rVV10, optB88-vdW and RPBE are single points on those structures. optB88-vdW is close kin to rev-vdW-DF2, so their agreement shows little. RPBE has no dispersion, so it binds large fragments too weakly, to the slab and to each other. A star marks what is adsorbed. Energies are electronic, with no zero-point energy unless they say so. PET-MAD ran with D3 dispersion. The slab is Mo64, with its lowest 32 atoms held, in a cell of 1.12 nm² by 27.5 Å, with a dipole correction. Its k-mesh is 2×2 shifted for structures and 3×3 for energies, which are extrapolated from a Gaussian smearing of 0.2 eV. Each energy had a search for lower electronic states. rev-vdW-DF2's also tested for a magnet, and the other methods have spin only where it found one. In a bond or a structure the slab's atoms are marked (s) and the layer's (l), and z is from the slab's highest atom under the layer alone. Atoms count as bonded within 1.22 times the sum of their covalent radii plus 0.1 Å, and hollows of different stacking aren't told apart. Wavenumbers are with the slab held still, so by the reduced mass the stretch of a bond to one of its atoms is too low, by up to about half where that atom is much the lighter. The layer is held still too, so the stretch of a heavy atom's bond to one of its light atoms can be several times too low. The layer's copies are spectators, and whatever the equation names is added to them. Every structure has that same count, which stay whole on the slab but are arranged anew, and its energy is taken against the layer alone, as its own search arranged it, which needn't be the lowest way. What is added can squeeze the spectators into the rest of a small cell, which can cost more than on a wide face at this coverage. Only a metal atom that is added, bare or in a complex, may bond to spectators, and not if one of its ligands is their like. Any other bond to one counts as another species, and so as another step. Whether such a layer would form, or last at a process's temperature, isn't tested here.", "the_layer_alone_in_rev-vdW-DF2": {"copies_by_their_bonds": {"C to 1 Mo": 8, "C to 3 Mo": 4}}, "known_errors": ["Against 9 binding energies of H, O and small molecules on Ru, Rh and Ir, derived from measurements, the mean absolute error was 0.33 eV (29% of the mean size) in rev-vdW-DF2, 0.49 (43%) in r²SCAN+rVV10, 0.33 (29%) in optB88-vdW and 0.29 (25%) in RPBE. In rev-vdW-DF2, all of them were too strong. RPBE's error is mostly that of NH₃ and two alkanes, which it binds too weakly or not at all. In rev-vdW-DF2, 7 differences between them of over 0.2 eV (0.61 on average) were 25% off, and 100% had the right sign. So rev-vdW-DF2 missed our pass mark (0.2 eV and 25%, with differences under 50% off and 85% right in sign). Trends between faces are barely tested. No measured case had a halogen, a precursor or a large ligand, or was on Mo or a compound.", "In all 26 whole reactions that were checked against tabulated enthalpies (of metal halides, carbonyls and RuO₄), all four methods put the way from the gaseous precursor to the film too far uphill, by a mean 1.6 to 1.9 eV a molecule (47% to 57% of the mean size). Their spread doesn't show this error, and how it's shared among the steps is unknown.", "That check is of clean faces. Among spectators only two values were checked, water's binding among O on Ru and CO's barrier to burning among O on Rh (with 0.44 of a layer, against the measured 0.5), and the mean absolute error was 0.18 eV (20% of the mean size) in rev-vdW-DF2, 0.33 (37%) in r²SCAN+rVV10, 0.18 (21%) in optB88-vdW and 0.27 (30%) in RPBE. These are too few for a pass.", "A lower arrangement may exist. A fragment that is no step's reactant has seldom had such a start.", "Of 161 random states and tops on covered faces, a search twice as long from another seed found one lower by over 0.1 eV for 29 (18%), by 1.12 eV at most, and only a higher one for 25. It found one for 1 of the 2 that had none.", "In 14 random cases with no spin in the narrower cells, VASP's r²SCAN+rVV10 gave the saddles' heights over their two ends within 0.008 eV of this program's on average (1.0% of their mean size), and 0.04 eV at worst."], "search": "The learned potential PET-MAD relaxed 56 starts, and then 32 changes to the lowest. The starts brought the free molecule down onto the layer or into a hole in it, or took its poses from the clean face, so a lower form may lie behind a barrier. Another learned potential relaxed the lowest again. DFT relaxed 6 of the proposed structures.", "reaction": "MoO2F2(g) → MoO2F2*", "its_energy_eV": {"covered": {"rev-vdW-DF2": -2.43, "r²SCAN+rVV10": -3.19, "optB88-vdW": -2.21, "RPBE": 0.44, "range": "3.63 eV, 176% of their mean size (0.98 eV without RPBE)", "signs": "differ, but only by RPBE's"}, "clean": {"rev-vdW-DF2": -4.05, "r²SCAN+rVV10": -4.54, "optB88-vdW": -4.08, "RPBE": -2.51}}, "rise_from_the_clean_face_eV": {"rev-vdW-DF2": 1.62, "r²SCAN+rVV10": 1.36, "optB88-vdW": 1.87, "RPBE": 2.95, "range": "1.59 eV, 82% of their mean size (0.51 eV without RPBE)", "signs": "agree"}, "in_rev-vdW-DF2": {"bonded": "Mo to 3 Mo; O to 3 Mo (×2); Mo to a spectator's C", "bonded_on_the_clean_face": "Mo to 4 Mo; O to 3 Mo (×2)", "bonds_to_the_slab_Å": {"Mo1–Mo(s)": [2.86, 2.91, 3.21], "O4–Mo(s)": [2.04, 2.13, 2.18], "O5–Mo(s)": [2.07, 2.1, 2.18]}, "own_bonds_Å": {"Mo1–F2": 1.85, "Mo1–F3": 1.86, "Mo1–O4": 2.03, "Mo1–O5": 2.06}, "bader_charge_e": -1.16, "bader_charges_e": {"Mo1": 2.15, "F2": -0.55, "F3": -0.56, "O4": -1.09, "O5": -1.11}, "work_function_eV": {"the_layer_alone": 6.63, "with_it": 6.75}, "wavenumbers_cm-1": "92 110 121 148 164 206 286 343 393 422 490 514 559 647 673", "to_the_nearest_spectators_Å": ["Mo1–C(l) 1.94", "O4–C(l) 2.68", "F2–O(l) 2.71"], "structure_Å": "Mo1 0.00 0.00 2.43; F2 -1.28 -0.18 3.75; F3 1.41 -0.40 3.58; O4 1.31 1.02 1.27; O5 -1.33 1.05 1.26; Mo(s) -1.55 -0.66 0.06; Mo(s) 1.22 -0.63 -0.08; Mo(s) 0.12 1.96 -0.11; Mo(s) 2.90 1.86 0.05; Mo(s) -2.57 1.97 -0.12; C(l) 0.06 -1.69 1.48; C(l) 3.91 1.39 1.77; O(l) -3.54 -1.42 2.93"}, "doubts": ["Some of these results are doubtful; see the notes after them."], "notes_on_the_results": {"doubts": ["On PET-MAD 37 of 112 starts of MoO2F2* on the clean face broke up, so it may split as it lands. Its state is only the lowest that stayed whole."]}, "run_times": ["a search for a fragment's layers with the learned potential PET-MAD (104 atoms): 2,762 s on 16 vCPUs (AMD EPYC).", "anneals by molecular dynamics, and relaxations with a learned potential, and not DFT (88 atoms): 91 s on one shared H100.", "relaxations with a learned potential, and not DFT, 2 runs (88 to 93 atoms): 1 to 2 s each on one shared H100.", "rev-vdW-DF2 relaxation of a slab in our DFT code, 10 runs (88 to 93 atoms): 81 to 722 s each on 16 vCPUs (AMD EPYC, Intel Xeon).", "rev-vdW-DF2 single point on a slab in our DFT code, with a search for lower electronic states, 7 runs (88 to 93 atoms): 29 to 774 s each on 16 vCPUs (AMD EPYC, Intel Xeon).", "a search for a fragment's poses with the learned potential PET-MAD (69 atoms): 888 s on 16 vCPUs (AMD EPYC).", "a search for a fragment's poses among spectators with the learned potential PET-MAD (93 atoms): 981 s on 16 vCPUs (Intel Xeon).", "r²SCAN+rVV10 single point on a slab in our DFT code, with a search for lower electronic states, 4 runs (88 to 93 atoms): 164 to 245 s each on 16 vCPUs (AMD EPYC, Intel Xeon).", "optB88-vdW single point on a slab in our DFT code, with a search for lower electronic states, 4 runs (88 to 93 atoms): 63 to 154 s each on 16 vCPUs (AMD EPYC, Intel Xeon).", "RPBE single point on a slab in our DFT code, with a search for lower electronic states, 4 runs (88 to 93 atoms): 43 to 112 s each on 16 vCPUs (AMD EPYC, Intel Xeon).", "rev-vdW-DF2 force constants of an adsorbate by finite differences in our DFT code (93 atoms): 472 s on 16 vCPUs (AMD EPYC).", "rev-vdW-DF2 relaxation with a molecule's height held in our DFT code, with the learned potential PET-MAD choosing the steps, 2 runs (93 atoms): 518 to 667 s each on 16 vCPUs (AMD EPYC, Intel Xeon)."]}